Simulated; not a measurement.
{"formula": "C2H7N9O3", "space_group": "P-1", "property": "orbital make-up of the electronic states", "method": {"name": "r²SCAN+rVV10, with Löwdin's projections of the states", "program": "our DFT code", "known_error": "In our tests on 61 crystals, our DFT code and VASP agreed within 0.05 eV on a centre and 1 point on a share nine times in ten, but another choice of orbitals often changes a share by 10 to 60% of itself, and typically moves a centre by 0.1 eV, or by 0.3 for an early metal's d and 0.7 for a metal's p."}, "notes": ["Our DFT code projects the states on free atoms' orbitals, made orthogonal by Löwdin's method, and our own script averages over energy, so counts and shares are approximate.", "A shell's centre is the mean energy of the middle 80% of its filled states, over all its element's atoms, and its marks are the means around their 10% and 90% points. Its count includes its share of the bonds, so a formally empty shell has one too.", "Energies are from the valence-band top, and states are counted down to −12 eV. A shell may have gaps between its marks, so its centre is a mean and needn't be a level. Weight in a distant band can pull a mark far out, and the centre too.", "The shares of the highest filled and the lowest empty state are means over any states that are degenerate with them. Those within 0.3 eV can differ, since a flatter band nearby can outweigh that state.", "The rest of the states lies in shells that aren't named, such as most elements' outer s, or in no orbital, as between the atoms.", "The remaining notes are on the crystal's structure and ground state.", "In a crystal of molecules, the gap in r²SCAN+rVV10 was typically 35 to 45% narrower than by G₀W₀ in our tests."], "caution": "Some of these results are doubtful; see the notes after them.", "structure": {"cell": {"a": 6.676, "b": 7.802, "c": 8.187, "alpha": 104.64, "beta": 102.14, "gamma": 110.72}, "sites": [["C", "2i", 0.2419, 0.0861, 0.4519], ["C", "2i", 0.2481, 0.2695, 0.5518], ["H", "2i", 0.0113, 0.3194, 0.0816], ["H", "2i", 0.2042, 0.4117, 0.3586], ["H", "2i", 0.215, 0.5182, 0.1413], ["H", "2i", 0.2702, 0.9457, 0.7312], ["H", "2i", 0.2902, 0.1324, 0.0719], ["H", "2i", 0.3085, 0.217, 0.8986], ["H", "2i", 0.4711, 0.8067, 0.9827], ["O", "2i", 0.1724, 0.3893, 0.1538], ["O", "2i", 0.2391, 0.7461, 0.1134], ["O", "2i", 0.2691, 0.9381, 0.8524], ["N", "2i", 0.232, 0.4097, 0.4912], ["N", "2i", 0.2302, 0.0275, 0.2802], ["N", "2i", 0.2388, 0.855, 0.2586], ["N", "2i", 0.248, 0.5562, 0.6284], ["N", "2i", 0.2521, 0.8073, 0.4031], ["N", "2i", 0.2546, 0.9554, 0.5275], ["N", "2i", 0.2728, 0.5053, 0.7671], ["N", "2i", 0.2735, 0.3275, 0.7251], ["N", "2i", 0.3545, 0.1341, 0.9683]], "relaxed_in": "r²SCAN+rVV10", "starting_structure": "a calculated one from the Materials Cloud three-dimensional crystals database, as copied in the data set Massive Atomic Diversity"}, "values": {"filled_shells": {"C 2p": {"electrons_per_atom": 2.2, "centre_eV": -6.4, "lower_mark_eV": -11.2, "upper_mark_eV": -1.7}, "H 1s": {"electrons_per_atom": 0.4, "centre_eV": -7.88, "lower_mark_eV": -10.0, "upper_mark_eV": -4.0}, "O 2p": {"electrons_per_atom": 4.7, "centre_eV": -3.92, "lower_mark_eV": -8.3, "upper_mark_eV": -1.2}, "N 2p": {"electrons_per_atom": 3.1, "centre_eV": -5.25, "lower_mark_eV": -10.2, "upper_mark_eV": -1.7}}, "shares_within_0.3_eV_of_the_valence_band_top_percent": {"N 2p": 45, "O 2p": 40, "C 2p": 13, "the rest": 1}, "shares_within_0.3_eV_of_the_conduction_band_bottom_percent": {"N 2p": 66, "C 2p": 30, "O 2p": 1, "the rest": 4}, "shares_of_the_highest_filled_state_percent": {"N 2p": 45, "O 2p": 41, "C 2p": 13, "the rest": 1}, "shares_of_the_lowest_empty_state_percent": {"N 2p": 66, "C 2p": 29, "the rest": 4}}, "ground_state": {"method": "r²SCAN+rVV10", "program": "our DFT code", "energy_above_hull_meV_per_atom": 389, "magnetic_order": "none"}, "notes_on_the_results": {"notes": ["What a shell has below the lowest energy that is counted, as in the 2s bands of N, O and F, is left out, so its count can be short. That limit may run through a band here, so the marks and centres of C 2p and N 2p may depend on it."]}, "run_times": {"this_property": ["Our DFT code, r²SCAN+rVV10 single point with density of states (42 atoms, 80 k-points, 640-point k-mesh for the density of states): 3.2 min on 16 vCPUs (Intel Xeon)."]}}